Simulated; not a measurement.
{"formula": "YNi4Zn", "space_group": "F-43m", "property": "plasma frequency and Fermi velocity", "method": {"name": "r²SCAN", "program": "The DFT code and BoltzTraP2 26.3.1", "known_error": "In our tests on 28 metals, its plasma frequencies missed the measured ones by 13% in the median and were mostly too high, most of all in the magnets Fe and FeSn, at 1.7 and 2.6 times the measured."}, "notes": ["BoltzTraP2 interpolated the bands from 220 irreducible k-points. The sums over the Fermi surface are at 300 K, without spin–orbit coupling. The plasma frequency is Drude's, unscreened. All electrons are taken to have one mean free path λ, which isn't calculated. Correlations that make electrons heavier are left out."], "structure": {"cell": {"a": 6.848}, "sites": [["Y", "4a", 0, 0, 0], ["Ni", "16e", 0.6234, 0.6234, 0.6234], ["Zn", "4c", 0.25, 0.25, 0.25]], "relaxed_in": "r²SCAN", "starting_structure": "a calculated one from the Alexandria database"}, "values": {"plasma_frequency_eV": 3.81, "rms_fermi_velocity_1e5_m_per_s": 3.56, "resistivity_times_mean_free_path_1e-16_ohm_m2": 12.5}, "ground_state": {"method": "r²SCAN", "program": "dft", "energy_above_hull_meV_per_atom": 16, "magnetic_order": "none"}, "notes_on_the_results": {"notes": ["On their own k-mesh, these sums have 0.59 states per eV and atom at the Fermi level.", "The remaining notes are on the crystal's structure and ground state.", "The crystal lies 16 meV per atom above another structure of this formula, one built by analogy with a form of TbNi₄Al, in space group Cmmm."]}, "run_times": {"this_property": ["r²SCAN single point with band energies, 5 runs (6 atoms, 8×8×8 k-mesh): from 11 s (bands at 45 k-points) to 32 s (bands at 320 k-points) on 4 vCPUs (AMD EPYC), summing to 1.9 min.", "BoltzTraP2, band interpolation and Boltzmann transport, 3 runs (6 atoms, 6 bands): from 4 s (45 irreducible k-points) to 4 s (220 irreducible k-points) on 4 vCPUs (Intel Xeon), summing to 12 s.", "Together these used 8.4 vCPU-minutes."]}}